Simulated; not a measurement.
{"formula": "BaTe2O6", "space_group": "Cmcm", "property": "point defect", "of": {"defect": "F on O's site", "site": ["O", "4c", 0, 0.7272, 0.25]}, "method": {"name": "HSE06 supercell at one k-point, with the atoms held where r²SCAN left them after a search in PBEsol, and corrected for its size", "program": "VASP 6.6.1, with our DFT code for the band gap and the permittivities, and pydefect 0.10.1 for the correction", "known_error": "Twenty donors' levels were 0.13 eV from measured ones on average, but the eight deeper than 0.1 eV were 0.3 off and the worst 1.2."}, "notes": ["Only the nearest neighbours are listed, so longer bonds may be left out.", "The remaining notes are on the crystal's structure and ground state.", "The gap in r²SCAN is typically 20 to 30% too narrow, by our tests."], "caution": "Some of these results are doubtful; see the notes after them.", "values": {"host_band_gap_eV": 3.33, "stable_charges": null, "transition_levels": [{"charges": "+1/-1", "above_valence_band_eV": null, "below_conduction_band_eV": null}]}, "structure": {"cell": {"a": 5.598, "b": 12.87, "c": 7.363}, "sites": [["Ba", "4c", 0, 0.2796, 0.25], ["Te", "4a", 0, 0, 0], ["Te", "4c", 0, 0.5852, 0.25], ["O", "4c", 0, 0.7272, 0.25], ["O", "4c", 0, 0.953, 0.25], ["O", "16h", 0.2362, 0.1051, 0.0449]], "relaxed_in": "r²SCAN", "starting_structure": "a calculated one from the Materials Project"}, "ground_state": {"method": "r²SCAN", "program": "our DFT code", "energy_above_hull_meV_per_atom": 0, "magnetic_order": "none"}, "notes_on_the_results": {"notes": ["Charges from +1 to −1 were calculated, in a supercell of 72 atoms whose images lie 10.2 Å apart. There, at one mean-value k-point, away from Γ, VASP relaxed ten defect structures with PBEsol, and then, with r²SCAN, the best at each charge that the defect held. A relaxation stops, often at its first step in the second functional, once it is predicted to gain under 4 meV more in the first or 8 meV in the second, and that gain is counted. One that runs out of steps may have up to 50 meV left. The size correction (after Kumagai and Oba) uses a static permittivity of 10 to 38 by axis. Of three sites it is on the one that is lowest at a charge of +1, by 0.69 and 1.15 eV in PBEsol. Its other charges were started only there, and on another site its levels may differ.", "VASP then ran HSE06 on two of the defect's structures and on the perfect cell, with the atoms held. Those are the states that were stable in r²SCAN or might become so, and the hybrid hasn't tested any other charge. The valence-band top is the perfect cell's highest level, moved by r²SCAN's step from its k-point to the true top, and the gap of 3.3 eV is HSE06's by our DFT code. These values leave out spin–orbit coupling, which hardly changes the ground state's gap.", "The study in r²SCAN has these doubts. At a charge of −1, but for the move of the conduction-band bottom to HSE06's, electrons are bound hardly more deeply than in the perfect crystal, if at all, and may lie on the host. So that charge isn't counted. Whether a charge more negative than +1 is stable isn't known, since that turns on an energy that this method can't give. The hybrid ran only on its structures, so a level beside a charge of −1 isn't settled here either.", "As the Fermi level rises through the gap, the defect's charge seems to go from +1 to −1. (+1/−1) isn't settled: at a charge of 0, the search for a trapped electron found only one that has at most a quarter of its orbital on any one atom, and whose depth this method can't give. Such a carrier can still be a small polaron that one atom shares with its neighbours. By r²SCAN or r²SCAN+rVV10, with the self-interaction taken out, most that we examined had over two thirds of their orbital on seven atoms. Whatever that state's energy, the charges +1 and −1 cross 2.43 eV above the valence-band top and 0.90 eV below the conduction-band bottom, so the donor level is at least that deep. The charge of −1 may not be stable at all, since the state at a charge of 0 may lie lower.", "Counting from the valence-band top, the study from r²SCAN's energies, in the same gap, has (+1/−1) unsettled at 2.47 eV. Not all of that study's levels are settled.", "At a charge of +1, it has 1 Te at 1.93 Å, where O had 1 Te at 1.83 Å. At a charge of −1, it has 1 Te at 1.97 Å and 1 O at 2.36 Å, where O had 1 Te at 1.83 Å, and lies 0.5 Å off the site.", "HSE06 often makes so wide a gap too narrow, by a few tenths of an eV or, in the widest, by over 2 eV, so levels may lie further from one edge or both than is given, and one just inside the true gap may be missed."]}, "run_times": {"this_property": ["Our DFT code, r²SCAN single point (18 atoms, 45 k-points): 13 s on 4 vCPUs (AMD EPYC).", "Our DFT code, HSE06 single point with band energies (18 atoms, 45 k-points, bands at 2 k-points): 80 s on 16 vCPUs (AMD EPYC).", "Our DFT code, r²SCAN single point with band energies (18 atoms, 96 k-points, bands at 4 k-points): 17 s on 4 vCPUs (AMD EPYC).", "Our DFT code, r²SCAN DFPT Γ-point phonons, permittivity and Born charges with their ground state (18 atoms, 72 k-points, further k-points of its own for the field's response): 59 s on 16 vCPUs (AMD EPYC).", "pydefect, finite-size charge corrections, 19 runs: 2 to 3 s each on 4 vCPUs, summing to 47 s.", "Its runs, timed or not, include those on the perfect crystal, and the semilocal search for the defect's structures."]}}